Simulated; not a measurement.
{"formula": "YF3", "space_group": "P6_3/m", "property": "point defect", "of": {"defect": "Tm on Y's site"}, "method": {"name": "HSE06 supercell at one k-point, with the atoms held where r²SCAN left them after a search in PBEsol, and corrected for its size, with the 4f electrons of Tm held in the core, as many as Tm³⁺ has", "program": "VASP 6.6.1, with our DFT code for the band gap and the permittivities, and pydefect 0.10.1 for the correction", "known_error": "This sort of defect wasn't checked systematically, but donors' levels deeper than 0.1 eV were 0.3 eV from measured ones on average, and anion vacancies' 0.5 eV; any level at which the 4f shell of Tm gains or loses an electron is missing, and so is any charge that needs one."}, "notes": ["Charges from +2 to −2 were calculated, in a supercell of 72 atoms whose images lie 10.2 Å apart. There, at one mean-value k-point, away from Γ, VASP relaxed 15 defect structures with PBEsol, and then, with r²SCAN, the best at each charge that the defect held. A relaxation stops, often at its first step in the second functional, once it is predicted to gain under 4 meV more in the first or 8 meV in the second, and that gain is counted. One that runs out of steps may have up to 50 meV left. The size correction (after Kumagai and Oba) uses a static permittivity of 6.4 to 9.0 by axis.", "An electron that might trap itself beside it wasn't sought.", "The remaining notes are on the crystal's structure and ground state.", "The gap of a halide in r²SCAN is typically 25 to 35% too narrow, by our tests."], "caution": "Some of these results are doubtful; see the notes after them.", "structure": {"cell": {"a": 5.872, "c": 3.576}, "sites": [["Y", "2c", "1/3", "2/3", 0.25], ["F", "6h", 0.4053, 0.0855, 0.25]], "relaxed_in": "r²SCAN", "starting_structure": "a calculated one from the Open Quantum Materials Database"}, "values": {"stable_charges": null, "transition_levels": null}, "ground_state": {"method": "r²SCAN", "program": "our DFT code", "energy_above_hull_meV_per_atom": 18, "magnetic_order": "none"}, "notes_on_the_results": {"notes": ["VASP then ran HSE06 on two of the defect's structures and on the perfect cell, with the atoms held. Those are the states that were stable in r²SCAN or might become so, and the hybrid hasn't tested any other charge. The valence-band top is the perfect cell's highest level, moved by r²SCAN's step from its k-point to the true top, and the gap of 10.4 eV is HSE06's by our DFT code.", "Its levels in HSE06 aren't settled, since the study in r²SCAN, with self-interaction taken out, traps a hole on it, and the hybrid binds it less than that study does, and by under 0.6 eV if at all, on a structure from that study.", "Counting from the valence-band top, the study from r²SCAN's energies, in the same gap, has (+1/0) at 1.87 eV. That study's energy at a charge of +1 isn't plain r²SCAN's, whose self-interaction tends to spread a carrier. The trapped hole's energy is taken from its orbital, as calculated in the same structure without that carrier. Not all of that study's levels are settled.", "These further numbers aren't settled. By HSE06's own states, at +1 and 0, (+1/0) lies 0.55 eV above the valence-band top.", "The remaining notes are on the crystal's structure and ground state.", "The crystal lies 18 meV per atom above another structure of this formula, a measured one (COD 4124705) in space group Pnma."]}, "run_times": {"this_property": ["Our DFT code, r²SCAN single point (8 atoms, 112 k-points): 5 s on 4 vCPUs (AMD EPYC).", "Our DFT code, HSE06 single point with band energies (8 atoms, 96 k-points, bands at 1 k-point): 14 s on 16 vCPUs (AMD EPYC).", "Our DFT code, r²SCAN single point with band energies (8 atoms, 200 k-points, bands at 4 k-points): 6 s on 4 vCPUs (AMD EPYC).", "Our DFT code, r²SCAN DFPT Γ-point phonons, permittivity and Born charges with their ground state (8 atoms, 112 k-points, further k-points of its own for the field's response): 13 s on 16 vCPUs (AMD EPYC).", "pydefect, finite-size charge corrections, 17 runs: 2 to 4 s each on 4 vCPUs, summing to 53 s.", "Its runs, timed or not, include those on the perfect crystal, and the semilocal search for the defect's structures."]}}